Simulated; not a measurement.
{"material": "amorphous Si₆₅Al₃₅ oxynitride with 22% N", "family": "silicate glasses and oxynitrides", "design": {"base": "Si", "second": "Al", "second_percent": 35, "third": null, "third_percent": 0, "fourth": null, "fourth_percent": 0, "nitrogen": 22}, "nominal_atomic_percent": {"Al": 13.24, "N": 13.68, "O": 48.5, "Si": 24.58}, "method": "The learned potential PET-MAD-S 1.6 cooled 6 melts of about 100 atoms (starting temperature 3800 to 4100 K) at 85 to 90 K/ps, with its pressure corrected to DFT's, to 45% of their starting temperature, and then to 300 K in a few ps. r²SCAN+rVV10 then relaxed each glass's atoms and volume at 0 K. Springs kept the hot anions from pairing. So fast a quench leaves more disorder than a real glass has, and the composition may really crystallise or unmix. VASP then calculated the cells in r²SCAN+rVV10 at one k-point, without spin. A cell counts as relaxed if no force is over 0.15 eV/Å. A learned potential proposes how the ions follow a strain or a field, and directions in which it slides are pinned. That can leave one cell's modulus a fifth too high. The moduli are Voigt's averages, an upper bound. Neighbours are counted within 1.32 times the cation's usual distance to its three nearest anions, and their means are over the cations. The mean bond length averages each kind of bond's median. The formation energy is from the elements' crystals and molecules, whose runs had their own cutoff and k-meshes, with no correction. The electrons' responses are plain r²SCAN's. The spectrum is of independent electrons on a finer mesh, with the empty bands raised by HSE06's shift. Tauc's line is fitted where α is 30,000 to 200,000 per cm, and no gap is given where it ends well below the cells' lowest transitions. The index is at 633 nm, from ε∞ in a finite field, with that spectrum's dispersion.", "check_against_measurements": {"summary": "Against measurements on dense films and bulk glasses of oxides and oxynitrides, this method's mean error, and its root-mean-square error in a change, were: density 1% low and 5% (45 cases); Young's modulus 18% low and 21% (29 cases); index 1% high and 3% (34 cases); dielectric constant κ 3% low and 37% (76 cases); Tauc gap 13% low and 23% (31 cases, and 1 with no value). Over amorphous materials of all sorts, they were 1% high and 2% for 50 bond lengths, and 1% high and 13% for 53 coordination numbers. No formation energy or thermal conductivity was compared.", "properties": {"density": {"bar": "met", "least_change_taken_as_resolved": "12%"}, "Young's modulus": {"bar": "missed, with an error in a change of 21% (23% among films), against a bar of 11% and 64% for predicting no change", "least_change_taken_as_resolved": "26%"}, "refractive index": {"bar": "missed, with an error in a change of 4.1% among films, against a bar of 3.5% and 19% for predicting no change", "least_change_taken_as_resolved": "7%"}, "dielectric constant κ": {"bar": "missed, with an error in a change of 37% (45% among films), against a bar of 15% and 90% for predicting no change", "least_change_taken_as_resolved": "45%"}, "Tauc gap": {"bar": "missed, with an error in a change of 23%, against a bar of 9% and 39% for predicting no change", "least_change_taken_as_resolved": "26%"}, "mean bond length": {"bar": "missed, with an error in a change of 2.7% among films, against a bar of 2% and 22% for predicting no change", "least_change_taken_as_resolved": "4%"}, "mean coordination number": {"bar": "missed, with an error in a change of 13% (15% among films), against a bar of 10% and 69% for predicting no change", "least_change_taken_as_resolved": "17%"}}}, "density_g_per_cm3": {"mean": 2.73, "standard_error": 0.044, "cells": 6}, "youngs_modulus_gpa": {"mean": 131.028, "standard_error": 6.7, "cells": 6}, "refractive_index": {"mean": 1.672, "standard_error": 0.008, "cells": 4}, "static_dielectric_constant": {"mean": 6.469, "standard_error": 0.18, "cells": 4}, "tauc_gap_ev": {"mean": 5.819, "standard_error": 0.089, "cells": 4}, "mean_coordination": {"mean": 4.11, "standard_error": 0.032, "cells": 6}, "mean_bond_length_angstrom": {"mean": 1.719, "standard_error": 0.004, "cells": 6}, "formation_energy_ev_per_atom": {"mean": -2.544, "standard_error": 0.006, "cells": 6}, "reuss_lower_bound_on_youngs_modulus_gpa": 118.86, "neighbours": {"Al": {"N": {"number": 0.95, "median_distance_angstrom": 1.874}, "O": {"number": 3.338, "median_distance_angstrom": 1.809}}, "N": {"Al": {"number": 0.927, "median_distance_angstrom": 1.874}, "Si": {"number": 2.159, "median_distance_angstrom": 1.718}}, "O": {"Al": {"number": 0.911, "median_distance_angstrom": 1.809}, "Si": {"number": 1.423, "median_distance_angstrom": 1.632}}, "Si": {"N": {"number": 1.196, "median_distance_angstrom": 1.718}, "O": {"number": 2.818, "median_distance_angstrom": 1.632}}}, "spectrum": {"note": "Near and below the gap it includes the defect states that so fast a quench leaves.", "photon_energy_ev": [4.8, 5.3, 5.8, 6.3, 6.8, 7.3, 7.8, 8.3, 8.8], "epsilon_2": [0.002, 0.017, 0.049, 0.112, 0.226, 0.433, 0.734, 1.059, 1.393]}, "notes_on_the_results": {"remarks": ["HSE06's highest filled and lowest empty levels at Γ, which may be a defect's, lie 4.72, 4.86, 4.95, 4.91 eV apart in the cells. It puts the six levels on each side of the gap 1.00 eV further apart, on average, than r²SCAN does.", "Tauc's line is fitted to the cells' mean r²SCAN spectrum of independent electrons, raised by that much, where α is 30,000 to 200,000 cm⁻¹. α first reaches 10,000 cm⁻¹ at 5.90 eV and 100,000 cm⁻¹ at 7.55 eV.", "The cells' own indices are 1.672, 1.690, 1.674, 1.652, and those cells' mean density is 2.766 g/cm³."]}, "run_times": ["melt and quench on the learned potential PET-MAD-S 1.6 (with VASP's single points, to correct its pressure), 6 runs (98 to 103 atoms): 2,656 to 6,568 s each on 4 vCPUs (AMD EPYC, Intel Xeon).", "r²SCAN+rVV10 relaxation in VASP, 6 runs (98 to 103 atoms): 191 to 357 s each on 16 vCPUs (AMD EPYC, Intel Xeon).", "r²SCAN response to a field in VASP, 4 runs (98 to 103 atoms): 632 to 1,000 s each on 16 vCPUs (AMD EPYC, Intel Xeon).", "r²SCAN+rVV10 force constants in VASP, 4 runs (98 to 103 atoms): 427 to 873 s each on 16 vCPUs (AMD EPYC).", "r²SCAN+rVV10 elastic constants in VASP, 6 runs (98 to 103 atoms): 552 to 1,235 s each on 16 vCPUs (AMD EPYC).", "HSE06 levels in VASP, 4 runs (98 to 103 atoms): 87 to 157 s each on 16 vCPUs (AMD EPYC).", "r²SCAN optical spectrum in VASP, 4 runs (98 to 103 atoms): 523 to 913 s each on 16 vCPUs (AMD EPYC).", "r²SCAN response to a field in VASP (again, by damped steps, as the Born charges had missed their sum rule) (103 atoms): 2,005 s on 16 vCPUs (AMD EPYC)."]}